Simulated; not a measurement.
{"formula": "BaSrFe4O8", "space_group": "P-31m", "property": "refractive index and optical absorption", "method": {"name": "r²SCAN+U by independent particles, moved to HSE06's gap, without excitons, local fields, phonons or spin–orbit coupling", "program": "dft", "known_error": "We have no test on magnets, and in our tests on 54 other crystals with direct gaps over 1.2 eV, it missed the refractive index measured below the gap by 3% on average."}, "notes": ["In a magnet one shift for all transitions is crude, and those within an ion's own shell, which colour many such crystals, are missing.", "The onsets share the error of HSE06's gap. In our tests on 44 magnetic insulators of 3d metals, HSE06 missed the measured gap, mostly an edge of absorption, by 0.7 eV on average, and was usually too wide.", "The remaining notes are on the crystal's structure and ground state.", "In our tests on oxides, the gap in r²SCAN with a U missed measured ones by 0.5 eV on average, and was about as often too wide as too narrow.", "r²SCAN+U can choose the wrong magnetic order, or give one to a crystal that really has none."], "caution": "The crystal's structure or ground state is in some doubt; see the notes after the results.", "values": {"refractive_index_at_long_wavelengths": 1.95, "electronic_permittivity": 3.82, "refractive_index_at_589_nm": 2.01, "refractive_index_at_589_nm_by_polarisation": {"across c": 2.0, "along c": 2.03}, "birefringence_at_long_wavelengths": 0.024, "birefringence_at_589_nm": 0.031, "abbe_number": 22, "onset_of_direct_absorption_at_1_per_μm_eV": 4.76, "onset_above_band_gap_eV": 0.01, "onset_of_direct_absorption_at_10_per_μm_eV": 4.83, "direct_absorption_at_589_nm_per_μm": 0, "efficiency_of_an_ideal_solar_cell_0.5_μm_thick_by_direct_absorption_percent": 0.0}, "structure": {"cell": {"a": 5.457, "c": 8.085}, "sites": [["Ba", "1a", 0, 0, 0], ["Sr", "1b", 0, 0, 0.5], ["Fe", "4h", "1/3", "2/3", 0.2283], ["O", "2c", "1/3", "2/3", 0], ["O", "6k", 0.3389, 0, 0.2901]], "relaxed_in": "r²SCAN+U (U = 2.5 eV on Fe)", "starting_structure": "a measured one from the Crystallography Open Database"}, "ground_state": {"method": "r²SCAN+U", "program": "dft", "energy_above_hull_meV_per_atom": 0, "magnetic_order": "antiferromagnetic"}, "notes_on_the_results": {"notes": ["Every transition is moved up by 1.08 eV, which makes the least direct gap 4.75 eV, as in HSE06. That is also its band gap.", "The transition across r²SCAN+U's least direct gap, at M, is weak: its Kane energy 2|p|²/m is 0.10 eV, as a mean over polarisations (0.14 across c and 0.02 along c). The first transition at that point whose mean Kane energy is 1 eV or more lies 1.24 eV higher. But absorption is strong just above that gap, so the transition across the least direct gap doesn't describe the edge.", "The polarisations' onsets lie close together: their spread, from where one reaches 1 per μm to where all do, is 0.02 eV.", "Up to 12 eV, the mean ε₂, smoothed, has peaks of 6.7 at 5.5 eV, 3.9 at 6.7 eV, 3.3 at 8.2 eV and 2.7 at 9.3 eV.", "The remaining notes are on the crystal's structure and ground state.", "Learned potentials relaxed some other structures of this formula and put them higher, and DFT didn't calculate them, so one may still be lower."]}, "run_times": {"this_property": ["HSE06 single point (14 atoms, 24 k-points, spin-polarised): 33 s on 16 vCPUs (AMD EPYC).", "r²SCAN+U single point with independent-particle optics, 2 runs (14 atoms, 245 k-points, spin-polarised): 17 s (1 k-point for the optics, 56 empty bands) and 7.1 min (75 empty bands) on 16 vCPUs (AMD EPYC).", "Together these used 2.1 vCPU-hours."]}}